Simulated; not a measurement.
{"formula": "ScRu2GaC", "space_group": "Cmcm", "property": "orbital make-up of the electronic states", "method": {"name": "r²SCAN, with Löwdin's projections of the states", "program": "our DFT code", "known_error": "In our tests on 61 crystals, our DFT code and VASP agreed within 0.05 eV on a centre and 1 point on a share nine times in ten, but another choice of orbitals often changes a share by 10 to 60% of itself, and typically moves a centre by 0.1 eV, or by 0.3 for an early metal's d and 0.7 for a metal's p."}, "notes": ["Our DFT code projects the states on free atoms' orbitals, made orthogonal by Löwdin's method, and our own script averages over energy, so counts and shares are approximate.", "A shell's centre is the mean energy of the middle 80% of its filled states, over all its element's atoms, and its marks are the means around their 10% and 90% points. Its count includes its share of the bonds, so a formally empty shell has one too.", "Energies are from the Fermi level, and states are counted down to −12 eV, or −17 for Sc 3d, Ga 4s, Ga 4p and C 2p. A shell may have gaps between its marks, so its centre is a mean and needn't be a level. Weight in a distant band can pull a mark far out, and the centre too.", "Densities of states are of both spins, and are converged to about 5%, except beside narrow peaks and in dips. Those at the Fermi level are averaged over about 0.1 eV, so beside a steep edge they take in its tail.", "The rest of the states lies in shells that aren't named, such as most elements' outer s, or in no orbital, as between the atoms. Most metals' empty p shells aren't projected on, so their neighbours' counts and shares take in part of that weight.", "The d shell of Sc is wide enough to take in part of the neighbours' states, so its weight in the filled states and at the Fermi level can be too high."], "structure": {"cell": {"a": 3.096, "b": 12.164, "c": 7.496}, "sites": [["Sc", "4c", 0, 0.475, 0.25], ["Ru", "8f", 0, 0.1478, 0.0436], ["Ga", "4c", 0, 0.757, 0.25], ["C", "4a", 0, 0, 0]], "relaxed_in": "r²SCAN", "starting_structure": "a calculated one from the Alexandria database"}, "values": {"filled_shells": {"Sc 3d": {"electrons_per_atom": 1.7, "centre_eV": -2.72, "lower_mark_eV": null, "upper_mark_eV": -0.5}, "Ru 4d": {"electrons_per_atom": 7.2, "centre_eV": -2.74, "lower_mark_eV": -5.6, "upper_mark_eV": -0.7}, "Ga 4s": {"electrons_per_atom": 1.1, "centre_eV": -7.01, "lower_mark_eV": -8.5, "upper_mark_eV": -2.8}, "Ga 4p": {"electrons_per_atom": 2.3, "centre_eV": -3.07, "lower_mark_eV": -6.1, "upper_mark_eV": -0.7}, "C 2p": {"electrons_per_atom": 3.0, "centre_eV": -4.86, "lower_mark_eV": -5.9, "upper_mark_eV": -2.2}}, "states_at_the_fermi_level_per_eV_per_atom": 0.42, "mean_states_per_eV_per_atom_in_ranges_from_the_fermi_level": {"−1.5 to 0 eV": 0.68, "−0.3 to 0 eV": 0.46, "0 to 0.3 eV": 0.39, "0 to 1.5 eV": 0.6}, "shares_at_the_fermi_level_percent": {"Ru 4d": 60, "Sc 3d": 16, "Ga 4p": 9, "C 2p": 7, "Ga 4s": 2, "the rest": 6}, "states_at_the_fermi_level_per_eV_per_atom_of_its_element": {"Sc 3d": 0.33, "Ru 4d": 0.62, "Ga 4s": 0.035, "Ga 4p": 0.19, "C 2p": 0.15}}, "ground_state": {"method": "r²SCAN", "program": "our DFT code", "energy_above_hull_meV_per_atom": 42, "magnetic_order": "none"}, "notes_on_the_results": {"notes": ["Part of Sc 3d lies far down, among the s bands, which pull its lower mark down to −7.8 eV, so that isn't given as a value.", "Within 1.5 eV of the Fermi level the density of states, per eV and atom and averaged over about 0.1 eV, is highest (1.01) at +1.40 eV. Within 1.5 eV of the Fermi level it is lowest (0.33) at +0.45 eV."]}, "run_times": {"this_property": ["Our DFT code, r²SCAN single point with density of states (10 atoms, 720 k-points, 4,356-point k-mesh for the density of states): 42 s on 16 vCPUs (AMD EPYC)."]}}